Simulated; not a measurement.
{"formula": "NaZn2(SO3)2(OH)·H2O", "space_group": "P-1", "property": "electric field gradients and quadrupole couplings", "method": {"name": "r²SCAN+rVV10", "program": "dft", "known_error": "In our tests on 74 crystals, 83 quadrupole couplings of various elements lay typically 10% from the measured ones, and within 25% four times in five, though small ones can be far off."}, "notes": ["The gradients are for atoms at rest. Vzz is the tensor's principal value of largest size. A coupling is the size of eQVzz/h, for the isotope's tabulated quadrupole moment Q (Stone, IAEA, INDC(NDS)-0833, 2021). A site's number counts its element's sites in the structure's order.", "Our tests had no ²H. Where water or a CH₃, NH₃ or NH₄ group turns, a measured coupling is an average, and can be far smaller.", "The remaining notes are on the crystal's structure and ground state.", "The gap in r²SCAN+rVV10 is typically 20 to 30% too narrow, by our tests."], "caution": "Some of these results are doubtful; see the notes after them.", "values": {"sites": {"Na": {"Vzz_1e21_V_per_m2": -1.23, "asymmetry": 0.27, "Vzz_axis": "at 14° to its shortest bond (to O)", "isotope": "23Na", "quadrupole_coupling_size_MHz": 3.09, "highest_NQR_line_MHz": 1.56}, "Zn1": {"Vzz_1e21_V_per_m2": -5.19, "asymmetry": 0.72, "isotope": "67Zn", "quadrupole_coupling_size_MHz": 15.3, "highest_NQR_line_MHz": 4.24}, "Zn2": {"Vzz_1e21_V_per_m2": -3.27, "asymmetry": 0.93, "isotope": "67Zn", "quadrupole_coupling_size_MHz": 9.64, "highest_NQR_line_MHz": 2.58}, "Zn3": {"Vzz_1e21_V_per_m2": 1.78, "asymmetry": 0.5, "isotope": "67Zn", "quadrupole_coupling_size_MHz": 5.24, "highest_NQR_line_MHz": 1.51}, "H1": {"Vzz_1e21_V_per_m2": 3.29, "asymmetry": 0.11, "isotope": "2H", "quadrupole_coupling_size_MHz": 0.227, "highest_NQR_line_MHz": 0.177}, "H2": {"Vzz_1e21_V_per_m2": 3.68, "asymmetry": 0.02, "isotope": "2H", "quadrupole_coupling_size_MHz": 0.254, "highest_NQR_line_MHz": 0.192}, "H3": {"Vzz_1e21_V_per_m2": 3.26, "asymmetry": 0.1, "isotope": "2H", "quadrupole_coupling_size_MHz": 0.225, "highest_NQR_line_MHz": 0.174}, "S1": {"Vzz_1e21_V_per_m2": -21.4, "asymmetry": 0.11, "isotope": "33S", "quadrupole_coupling_size_MHz": 35.8, "highest_NQR_line_MHz": 18.0}, "S2": {"Vzz_1e21_V_per_m2": -20.6, "asymmetry": 0.05, "isotope": "33S", "quadrupole_coupling_size_MHz": 34.6, "highest_NQR_line_MHz": 17.3}, "O1": {"Vzz_1e21_V_per_m2": 12.2, "asymmetry": 0.25, "isotope": "17O", "quadrupole_coupling_size_MHz": 7.53, "highest_NQR_line_MHz": 2.23}, "O2": {"Vzz_1e21_V_per_m2": -11.8, "asymmetry": 0.88, "isotope": "17O", "quadrupole_coupling_size_MHz": 7.29, "highest_NQR_line_MHz": 1.97}, "O3": {"Vzz_1e21_V_per_m2": 8.46, "asymmetry": 0.13, "isotope": "17O", "quadrupole_coupling_size_MHz": 5.23, "highest_NQR_line_MHz": 1.57}, "O4": {"Vzz_1e21_V_per_m2": 12.4, "asymmetry": 0.42, "isotope": "17O", "quadrupole_coupling_size_MHz": 7.69, "highest_NQR_line_MHz": 2.23}, "O5": {"Vzz_1e21_V_per_m2": 13.0, "asymmetry": 0.18, "isotope": "17O", "quadrupole_coupling_size_MHz": 8.06, "highest_NQR_line_MHz": 2.4}, "O6": {"Vzz_1e21_V_per_m2": 12.5, "asymmetry": 0.21, "isotope": "17O", "quadrupole_coupling_size_MHz": 7.75, "highest_NQR_line_MHz": 2.3}, "O7": {"Vzz_1e21_V_per_m2": 13.1, "asymmetry": 0.32, "isotope": "17O", "quadrupole_coupling_size_MHz": 8.12, "highest_NQR_line_MHz": 2.39}, "O8": {"Vzz_1e21_V_per_m2": 13.2, "asymmetry": 0.33, "isotope": "17O", "quadrupole_coupling_size_MHz": 8.15, "highest_NQR_line_MHz": 2.39}}}, "structure": {"cell": {"a": 6.27, "b": 7.7, "c": 8.806, "alpha": 101.13, "beta": 109.45, "gamma": 111.83}, "sites": [["Na", "2i", 0.0752, 0.1803, 0.4154], ["Zn", "1a", 0, 0, 0], ["Zn", "1d", 0.5, 0, 0], ["Zn", "2i", 0.3171, 0.8287, 0.3053], ["H", "2i", 0.0476, 0.5517, 0.7649], ["H", "2i", 0.1147, 0.7159, 0.9928], ["H", "2i", 0.203, 0.4495, 0.2299], ["S", "2i", 0.2545, 0.2596, 0.8029], ["S", "2i", 0.432, 0.6923, 0.647], ["O", "2i", 0.0152, 0.8326, 0.3481], ["O", "2i", 0.0902, 0.5116, 0.203], ["O", "2i", 0.2137, 0.8565, 0.0695], ["O", "2i", 0.2304, 0.0819, 0.8696], ["O", "2i", 0.2923, 0.2587, 0.2364], ["O", "2i", 0.3148, 0.7393, 0.7667], ["O", "2i", 0.4148, 0.2602, 0.7065], ["O", "2i", 0.4709, 0.8584, 0.5692]], "relaxed_in": "r²SCAN+rVV10", "starting_structure": "a calculated one from the Materials Project"}, "ground_state": {"method": "r²SCAN+rVV10", "program": "dft", "energy_above_hull_meV_per_atom": 88, "magnetic_order": "none"}, "notes_on_the_results": {"notes": ["Where the asymmetry is near 1, Vzz's sign and axis say little."]}, "run_times": {"this_property": ["r²SCAN+rVV10 single point with electric field gradients (32 atoms, 120 k-points): 23 s on 16 vCPUs (AMD EPYC)."]}}